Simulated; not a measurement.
{"formula": "In4Te3", "space_group": "Pnnm", "property": "relaxed structure and ground state", "method": {"name": "AM05", "program": "VASP 6.6.1", "in_general": "The crystal is relaxed with density functional theory in VASP, a plane-wave PAW code, using AM05, a GGA functional, with spin. DFT starts from a learned potential's guess (PET-MAD or PET-OMat) where that lies near the starting structure, and from the starting structure too where the guess goes far. A few collinear magnetic orders are tried wherever a moment survives, and the relaxation keeps the starting symmetry unless such an order lowers it. All this is at 0 K, for perfectly ordered crystals, without zero-point energy, spin–orbit coupling, a Hubbard U or long-range dispersion forces. VASP gives the energies, forces and stresses, and our own optimiser moves the atoms and the cell, with the stress corrected for the finite cutoff.", "caveats": ["Spin–orbit coupling, which is left out, may narrow or close this gap. In our tests on 257 tellurides, pooled over methods from PBE and r²SCAN to hybrids and G₀W₀, it took 0.2 eV off the gap in the median, and up to 0.6."]}, "values": {"volume_Å3_per_atom": 31.62, "density_g_per_cm3": 6.32, "formation_energy_eV_per_atom": -0.249, "band_gap_eV": 0.08, "least_direct_gap_eV": 0.09, "magnetic_order": "none"}, "structure": {"cell": {"a": 12.75, "b": 15.514, "c": 4.476}, "sites": [["In", "4g", 0.0246, 0.1833, 0], ["In", "4g", 0.1042, 0.4275, 0], ["In", "4g", 0.1468, 0.0339, 0], ["In", "4g", 0.1563, 0.7128, 0], ["Te", "4g", 0.3524, 0.4196, 0], ["Te", "4g", 0.3626, 0.0934, 0], ["Te", "4g", 0.3651, 0.7753, 0]], "relaxed_in": "AM05", "starting_structure": "a measured one from the Crystallography Open Database", "before_relaxation": {"space_group": "Pnnm", "cell": {"a": 12.756, "b": 15.63, "c": 4.441}, "sites": [["In", "4g", 0.0248, 0.1831, 0], ["In", "4g", 0.1019, 0.4276, 0], ["In", "4g", 0.1459, 0.036, 0], ["In", "4g", 0.1551, 0.7154, 0], ["Te", "4g", 0.3519, 0.4223, 0], ["Te", "4g", 0.3605, 0.0965, 0], ["Te", "4g", 0.3626, 0.7739, 0]]}}, "measured": ["Measured at an unlisted temperature: a = 12.756 Å, b = 15.630 Å and c = 4.441 Å (Hogg and Sutherland, Acta Crystallographica B 29, 2483, 1973; COD 2106339). The relaxed volume is the same. In the measured cell, the relaxed fractional coordinates put every atom within 0.06 Å of its measured place."], "notes_on_the_results": {"notes": ["Relaxed In₄Te₃: space group Pnnm, 28 atoms in the primitive cell, 31.62 Å³ per atom, 6.32 g/cm³", "Neighbours: In1 has 2 In at 2.79 and 2.81 Å and 4 Te (2 at 3.00 and 2 at 3.52 Å) [InTe₄, all to one side, with angles of 79, 92, 96 and 169°]. In2 has 5 Te (1 at 3.17, 2 at 3.28 and 2 at 3.44 Å) and 1 In at 3.48 Å [2 more Te at 3.82 Å]. In3 and In4 have 1 In at 2.79 to 2.81 Å and 3 Te at 2.83 to 2.91 Å [InTe₃, with angles of 100, 101, 103 and 107°]. Te1 has 5 In (2 at 2.86, 1 at 3.17 and 2 at 3.52 Å). Te2 has 5 In (1 at 2.90, 2 at 2.91 and 2 at 3.44 Å). Te3 has 5 In (1 at 2.83, 2 at 3.00 and 2 at 3.28 Å).", "DFT ends in this structure both from the starting structure and from a learned potential's guess.", "Formation energy: −0.249 eV per atom, from tetragonal In (space group I4/mmm) and trigonal Te (space group P3_121).", "Magnetism: no moments survive from a start with parallel spins.", "Band gap (AM05): 0.08 eV, indirect, from a point near k = (0.17, 0, 0) to a point near k = (0, 0.09, 0). At their nearest, the two edges' k-points lie 0.09 Å⁻¹ apart. The least direct gap is 0.09 eV, at a point near k = (0.01, 0.09, 0). Spin–orbit coupling, which is left out, may narrow or close this gap. In our tests on 257 tellurides, pooled over methods from PBE and r²SCAN to hybrids and G₀W₀, it took 0.2 eV off the gap in the median, and up to 0.6. Here k is in the reciprocal axes of the conventional cell."]}, "run_times": {"this_calculation": ["The learned potential PET-MAD, first guess at the structure, which DFT may not use (28 atoms): 17 s on 4 vCPUs (AMD EPYC).", "VASP, AM05 single point, 2 runs (28 atoms, 6 k-points, spin-polarised, light settings): 3.0 to 3.3 min each on 32 vCPUs (AMD EPYC).", "The learned potential PET-OMat, finite-difference Hessian to precondition DFT's relaxation, 3 runs (28 atoms): 13 to 15 s each on 4 vCPUs (AMD EPYC), summing to 43 s.", "VASP, AM05 relaxation, 3 runs (28 atoms): from 6.9 min (6 k-points, 4 steps) to 72 min (24 k-points, 6 steps) on 32 vCPUs (Intel Xeon), summing to 1.9 h.", "VASP, AM05 single point with band energies (28 atoms, 24 k-points, bands at 194 k-points): 63 min on 32 vCPUs (AMD EPYC).", "Together these used 98 vCPU-hours."]}}